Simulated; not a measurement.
{"formula": "V8Al4CN3", "space_group": "P-3m1", "property": "magnetic moments under pressure", "method": {"name": "r²SCAN, from cells of slightly less and more volume with the shape and atoms relaxed, at 0 K", "program": "dft", "known_error": "In our tests of r²SCAN on three strongly magnetic metals, the net moment's fall with pressure was within 12% of the measured one in two of them, but three times too small in YFe₂, and in 29 crystals whose d ln m/d ln V was 1 or more, another meta-GGA found no magnetic order in half, and typically differed by a factor of two in the rest."}, "caution": "The crystal's structure or ground state is in some doubt; see the notes after the results.", "values": {"log_moment_slope_with_log_volume": 8.65, "hydrostatic_bulk_modulus_GPa": 175}, "structure": {"cell": {"a": 2.858, "c": 26.383}, "sites": [["V", "2d", "1/3", "2/3", 0.0431], ["V", "2d", "1/3", "2/3", 0.2065], ["V", "2d", "1/3", "2/3", 0.5432], ["V", "2d", "1/3", "2/3", 0.7078], ["Al", "2d", "1/3", "2/3", 0.3744], ["Al", "2d", "1/3", "2/3", 0.875], ["C", "1a", 0, 0, 0], ["N", "1b", 0, 0, 0.5], ["N", "2c", 0, 0, 0.2492]], "relaxed_in": "r²SCAN", "starting_structure": "a calculated one, made by putting other elements into a structure from the Materials Project or the Crystallography Open Database and relaxing it with the learned potential PET-OMat"}, "ground_state": {"method": "r²SCAN", "program": "dft", "energy_above_hull_meV_per_atom": 28, "magnetic_order": "antiferromagnetic"}, "notes_on_the_results": {"notes": ["With 2% less and more volume (steps of 0.02 in ln V), and the shape and atoms relaxed, in the same magnetic order, the pressure changes by +3.70 and −3.31 GPa, which is a bulk modulus of 175 GPa. Each 1% of volume changes a by 0.35% and c by 0.30%.", "The integral of the spin density's size, which is 0.31 μB per atom, changes by −14.25% when squeezed and by +20.34% when stretched, so d ln m/d ln V is 8.65.", "The remaining notes are on the crystal's structure and ground state.", "DFT often gives a metal weak moments that the real one lacks, so this one's may not be real.", "In its magnetic order, a distortion shifts atoms by up to 0.01 Å, which is averaged out in the structure that is given."]}, "run_times": {"this_property": ["r²SCAN relaxation in a fixed cell, 7 runs (32 atoms, 240 k-points, spin-polarised): from 97 s (2 steps) to 3.2 min (4 steps) on 16 vCPUs (AMD EPYC), summing to 16 min."]}}